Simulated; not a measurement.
{"formula": "Rb2C2O4", "space_group": "P2_1/c", "property": "infrared spectrum", "method": {"name": "r²SCAN, from the harmonic vibrations at Γ and the Born charges", "program": "dft", "known_error": "In our tests of r²SCAN on 200 measured infrared and Raman lines of 41 crystals, half of the frequencies were within 1.6% and nine in ten within 7%, soft ones worst, but no intensity was compared with a measurement."}, "notes": ["By symmetry, the optical modes are 24Ag + 24Bg, seen in Raman spectra alone; and 23Au + 22Bu, seen in infrared spectra alone.", "Only a few kinds of bond are examined in naming a mode's motion, so it may also stretch others.", "The lines are at their harmonic, transverse frequencies. Stability away from Γ wasn't calculated. Intensities are areas, averaged over directions and for a mole of the formula as it's written. A relative one has the largest as 100, and is null where symmetry forbids the line. Brackets give the direction of the field that is absorbed. Only the main shares of the kinetic energy are given.", "The remaining notes are on the crystal's structure and ground state.", "The gap in r²SCAN is typically 20 to 30% too narrow, by our tests."], "values": {"infrared_active_lines": 45, "strongest_line_cm-1": 1580, "its_intensity_km_per_mol": 1152, "total_intensity_km_per_mol": 3200, "highest_polar_longitudinal_frequency_cm-1": 1640, "lines": [{"frequency_cm-1": 36, "symmetry": "Au (∥ b)", "relative_intensity": 0, "raman_active": false, "kinetic_energy": "Rb 61%, O 31%"}, {"frequency_cm-1": 50, "symmetry": "Au (∥ b)", "relative_intensity": 0, "raman_active": false, "kinetic_energy": "Rb 65%, O 28%"}, {"frequency_cm-1": 51, "symmetry": "Ag", "relative_intensity": null, "raman_active": true, "kinetic_energy": "Rb 64%, O 32%"}, {"frequency_cm-1": 52, "symmetry": "Bg", "relative_intensity": null, "raman_active": true, "kinetic_energy": "Rb 77%, O 21%"}, {"frequency_cm-1": 54, "symmetry": "Ag", "relative_intensity": null, "raman_active": true, "kinetic_energy": "Rb 76%, O 18%"}, {"frequency_cm-1": 59, "symmetry": "Ag", "relative_intensity": null, "raman_active": true, "kinetic_energy": "Rb 74%, O 21%"}, {"frequency_cm-1": 59, "symmetry": "Ag", "relative_intensity": null, "raman_active": true, "kinetic_energy": "Rb 82%"}, {"frequency_cm-1": 62, "symmetry": "Au (∥ b)", "relative_intensity": 0, "raman_active": false, "kinetic_energy": "Rb 79%, O 20%"}, {"frequency_cm-1": 63, "symmetry": "Bg", "relative_intensity": null, "raman_active": true, "kinetic_energy": "Rb 75%, O 21%"}, {"frequency_cm-1": 65, "symmetry": "Bu (⊥ b)", "relative_intensity": 0, "raman_active": false, "kinetic_energy": "Rb 55%, O 42%"}, {"frequency_cm-1": 66, "symmetry": "Bg", "relative_intensity": null, "raman_active": true, "kinetic_energy": "Rb 76%, O 21%"}, {"frequency_cm-1": 70, "symmetry": "Bu (⊥ b)", "relative_intensity": 0, "raman_active": false, "kinetic_energy": "Rb 85%"}, {"frequency_cm-1": 73, "symmetry": "Ag", "relative_intensity": null, "raman_active": true, "kinetic_energy": "Rb 95%"}, {"frequency_cm-1": 77, "symmetry": "Bg", "relative_intensity": null, "raman_active": true, "kinetic_energy": "Rb 76%, O 19%"}, {"frequency_cm-1": 78, "symmetry": "Bu (⊥ b)", "relative_intensity": 0, "raman_active": false, "kinetic_energy": "Rb 58%, O 39%"}, {"frequency_cm-1": 80, "symmetry": "Au (∥ b)", "relative_intensity": 0, "raman_active": false, "kinetic_energy": "O 61%, Rb 35%"}, {"frequency_cm-1": 81, "symmetry": "Bu (⊥ b)", "relative_intensity": 0, "raman_active": false, "kinetic_energy": "Rb 81%, O 17%"}, {"frequency_cm-1": 82, "symmetry": "Ag", "relative_intensity": null, "raman_active": true, "kinetic_energy": "Rb 67%, O 26%"}, {"frequency_cm-1": 82, "symmetry": "Bg", "relative_intensity": null, "raman_active": true, "kinetic_energy": "Rb 84%"}, {"frequency_cm-1": 86, "symmetry": "Bg", "relative_intensity": null, "raman_active": true, "kinetic_energy": "O 68%, Rb 25%"}, {"frequency_cm-1": 87, "symmetry": "Au (∥ b)", "relative_intensity": 0, "raman_active": false, "kinetic_energy": "Rb 73%, O 25%"}, {"frequency_cm-1": 87, "symmetry": "Ag", "relative_intensity": null, "raman_active": true, "kinetic_energy": "O 69%, Rb 24%"}, {"frequency_cm-1": 88, "symmetry": "Bu (⊥ b)", "relative_intensity": 2, "raman_active": false, "kinetic_energy": "Rb 54%, O 40%"}, {"frequency_cm-1": 89, "symmetry": "Au (∥ b)", "relative_intensity": 0, "raman_active": false, "kinetic_energy": "O 50%, Rb 40%"}, {"frequency_cm-1": 92, "symmetry": "Bg", "relative_intensity": null, "raman_active": true, "kinetic_energy": "O 57%, Rb 29%"}, {"frequency_cm-1": 94, "symmetry": "Bu (⊥ b)", "relative_intensity": 2, "raman_active": false, "kinetic_energy": "Rb 47%, O 46%"}, {"frequency_cm-1": 95, "symmetry": "Ag", "relative_intensity": null, "raman_active": true, "kinetic_energy": "O 69%, Rb 23%", "motion": "turns C₂O₄ groups"}, {"frequency_cm-1": 102, "symmetry": "Bg", "relative_intensity": null, "raman_active": true, "kinetic_energy": "O 61%, Rb 32%", "motion": "turns C₂O₄ groups"}, {"frequency_cm-1": 103, "symmetry": "Au (∥ b)", "relative_intensity": 0, "raman_active": false, "kinetic_energy": "Rb 77%, O 19%"}, {"frequency_cm-1": 105, "symmetry": "Ag", "relative_intensity": null, "raman_active": true, "kinetic_energy": "O 67%, Rb 19%"}, {"frequency_cm-1": 106, "symmetry": "Bu (⊥ b)", "relative_intensity": 2, "raman_active": false, "kinetic_energy": "O 68%, Rb 27%", "motion": "turns C₂O₄ groups"}, {"frequency_cm-1": 108, "symmetry": "Bg", "relative_intensity": null, "raman_active": true, "kinetic_energy": "Rb 65%, O 33%"}, {"frequency_cm-1": 110, "symmetry": "Au (∥ b)", "relative_intensity": 0, "raman_active": false, "kinetic_energy": "O 64%, Rb 29%", "motion": "turns C₂O₄ groups"}, {"frequency_cm-1": 122, "symmetry": "Ag", "relative_intensity": null, "raman_active": true, "kinetic_energy": "O 60%, Rb 28%"}, {"frequency_cm-1": 124, "symmetry": "Au (∥ b)", "relative_intensity": 3, "raman_active": false, "kinetic_energy": "O 56%, Rb 30%"}, {"frequency_cm-1": 125, "symmetry": "Bg", "relative_intensity": null, "raman_active": true, "kinetic_energy": "O 60%, Rb 27%"}, {"frequency_cm-1": 127, "symmetry": "Bu (⊥ b)", "relative_intensity": 4, "raman_active": false, "kinetic_energy": "O 76%, Rb 17%", "motion": "turns C₂O₄ groups"}, {"frequency_cm-1": 129, "symmetry": "Au (∥ b)", "relative_intensity": 2, "raman_active": false, "kinetic_energy": "O 74%, Rb 18%", "motion": "turns C₂O₄ groups"}, {"frequency_cm-1": 131, "symmetry": "Ag", "relative_intensity": null, "raman_active": true, "kinetic_energy": "O 81%", "motion": "turns C₂O₄ groups"}, {"frequency_cm-1": 132, "symmetry": "Bu (⊥ b)", "relative_intensity": 8, "raman_active": false, "kinetic_energy": "O 53%, Rb 32%, C 15%", "motion": "shifts C₂O₄ groups"}, {"frequency_cm-1": 132, "symmetry": "Bg", "relative_intensity": null, "raman_active": true, "kinetic_energy": "O 75%"}, {"frequency_cm-1": 136, "symmetry": "Au (∥ b)", "relative_intensity": 1, "raman_active": false, "kinetic_energy": "O 62%, Rb 23%, C 15%"}, {"frequency_cm-1": 138, "symmetry": "Ag", "relative_intensity": null, "raman_active": true, "kinetic_energy": "O 55%, Rb 28%, C 18%", "motion": "shifts C₂O₄ groups"}, {"frequency_cm-1": 141, "symmetry": "Bu (⊥ b)", "relative_intensity": 0, "raman_active": false, "kinetic_energy": "O 91%", "motion": "bends C₂O₄ groups"}, {"frequency_cm-1": 144, "symmetry": "Bg", "relative_intensity": null, "raman_active": true, "kinetic_energy": "O 71%, C 20%", "motion": "shifts C₂O₄ groups"}, {"frequency_cm-1": 145, "symmetry": "Ag", "relative_intensity": null, "raman_active": true, "kinetic_energy": "O 88%"}, {"frequency_cm-1": 152, "symmetry": "Bu (⊥ b)", "relative_intensity": 1, "raman_active": false, "kinetic_energy": "O 69%, C 23%", "motion": "shifts C₂O₄ groups"}, {"frequency_cm-1": 155, "symmetry": "Au (∥ b)", "relative_intensity": 0, "raman_active": false, "kinetic_energy": "O 94%", "motion": "bends C₂O₄ groups"}, {"frequency_cm-1": 156, "symmetry": "Bg", "relative_intensity": null, "raman_active": true, "kinetic_energy": "O 81%", "motion": "bends C₂O₄ groups"}, {"frequency_cm-1": 278, "symmetry": "Bu (⊥ b)", "relative_intensity": 0, "raman_active": false, "kinetic_energy": "O 86%", "motion": "bends C₂O₄ groups"}, {"frequency_cm-1": 279, "symmetry": "Ag", "relative_intensity": null, "raman_active": true, "kinetic_energy": "O 86%", "motion": "bends C₂O₄ groups"}, {"frequency_cm-1": 282, "symmetry": "Au (∥ b)", "relative_intensity": 0, "raman_active": false, "kinetic_energy": "O 83%, C 17%", "motion": "bends C₂O₄ groups"}, {"frequency_cm-1": 282, "symmetry": "Bg", "relative_intensity": null, "raman_active": true, "kinetic_energy": "O 85%", "motion": "bends C₂O₄ groups"}, {"frequency_cm-1": 287, "symmetry": "Au (∥ b)", "relative_intensity": 0, "raman_active": false, "kinetic_energy": "O 84%, C 15%", "motion": "bends C₂O₄ groups"}, {"frequency_cm-1": 291, "symmetry": "Bg", "relative_intensity": null, "raman_active": true, "kinetic_energy": "O 87%", "motion": "bends C₂O₄ groups"}, {"frequency_cm-1": 294, "symmetry": "Ag", "relative_intensity": null, "raman_active": true, "kinetic_energy": "O 85%", "motion": "bends C₂O₄ groups"}, {"frequency_cm-1": 297, "symmetry": "Bu (⊥ b)", "relative_intensity": 0, "raman_active": false, "kinetic_energy": "O 84%, C 15%", "motion": "bends C₂O₄ groups"}, {"frequency_cm-1": 429, "symmetry": "Bu (⊥ b)", "relative_intensity": 0, "raman_active": false, "kinetic_energy": "O 92%", "motion": "bends C₂O₄ groups"}, {"frequency_cm-1": 431, "symmetry": "Au (∥ b)", "relative_intensity": 0, "raman_active": false, "kinetic_energy": "O 92%", "motion": "bends C₂O₄ groups"}, {"frequency_cm-1": 431, "symmetry": "Ag", "relative_intensity": null, "raman_active": true, "kinetic_energy": "O 92%", "motion": "bends C₂O₄ groups"}, {"frequency_cm-1": 433, "symmetry": "Bg", "relative_intensity": null, "raman_active": true, "kinetic_energy": "O 92%", "motion": "bends C₂O₄ groups"}, {"frequency_cm-1": 745, "symmetry": "Bu (⊥ b)", "relative_intensity": 9, "raman_active": false, "kinetic_energy": "O 72%, C 28%", "motion": "bends C₂O₄ groups"}, {"frequency_cm-1": 745, "symmetry": "Au (∥ b)", "relative_intensity": 1, "raman_active": false, "kinetic_energy": "O 72%, C 28%", "motion": "bends C₂O₄ groups"}, {"frequency_cm-1": 748, "symmetry": "Ag", "relative_intensity": null, "raman_active": true, "kinetic_energy": "O 72%, C 28%", "motion": "bends C₂O₄ groups"}, {"frequency_cm-1": 751, "symmetry": "Bg", "relative_intensity": null, "raman_active": true, "kinetic_energy": "O 73%, C 27%", "motion": "bends C₂O₄ groups"}, {"frequency_cm-1": 830, "symmetry": "Au (∥ b)", "relative_intensity": 2, "raman_active": false, "kinetic_energy": "C 80%, O 20%", "motion": "bends C₂O₄ groups"}, {"frequency_cm-1": 832, "symmetry": "Ag", "relative_intensity": null, "raman_active": true, "kinetic_energy": "C 80%, O 20%", "motion": "bends C₂O₄ groups"}, {"frequency_cm-1": 832, "symmetry": "Bg", "relative_intensity": null, "raman_active": true, "kinetic_energy": "C 80%, O 20%", "motion": "bends C₂O₄ groups"}, {"frequency_cm-1": 832, "symmetry": "Bu (⊥ b)", "relative_intensity": 1, "raman_active": false, "kinetic_energy": "C 79%, O 21%", "motion": "bends C₂O₄ groups"}, {"frequency_cm-1": 855, "symmetry": "Bu (⊥ b)", "relative_intensity": 2, "raman_active": false, "kinetic_energy": "C 84%, O 16%", "motion": "bends C₂O₄ groups"}, {"frequency_cm-1": 856, "symmetry": "Au (∥ b)", "relative_intensity": 0, "raman_active": false, "kinetic_energy": "C 84%, O 16%", "motion": "bends C₂O₄ groups"}, {"frequency_cm-1": 856, "symmetry": "Ag", "relative_intensity": null, "raman_active": true, "kinetic_energy": "C 84%, O 16%", "motion": "bends C₂O₄ groups"}, {"frequency_cm-1": 857, "symmetry": "Bg", "relative_intensity": null, "raman_active": true, "kinetic_energy": "C 84%, O 16%", "motion": "bends C₂O₄ groups"}, {"frequency_cm-1": 900, "symmetry": "Bu (⊥ b)", "relative_intensity": 0, "raman_active": false, "kinetic_energy": "O 76%, C 24%", "motion": "stretches C–C"}, {"frequency_cm-1": 900, "symmetry": "Au (∥ b)", "relative_intensity": 0, "raman_active": false, "kinetic_energy": "O 76%, C 24%", "motion": "stretches C–C"}, {"frequency_cm-1": 901, "symmetry": "Ag", "relative_intensity": null, "raman_active": true, "kinetic_energy": "O 76%, C 24%", "motion": "stretches C–C"}, {"frequency_cm-1": 901, "symmetry": "Bg", "relative_intensity": null, "raman_active": true, "kinetic_energy": "O 76%, C 24%", "motion": "stretches C–C"}, {"frequency_cm-1": 1321, "symmetry": "Au (∥ b)", "relative_intensity": 8, "raman_active": false, "kinetic_energy": "O 55%, C 45%", "motion": "stretches C–O symmetrically"}, {"frequency_cm-1": 1321, "symmetry": "Ag", "relative_intensity": null, "raman_active": true, "kinetic_energy": "O 54%, C 46%", "motion": "stretches C–O symmetrically"}, {"frequency_cm-1": 1323, "symmetry": "Bu (⊥ b)", "relative_intensity": 42, "raman_active": false, "kinetic_energy": "O 55%, C 45%", "motion": "stretches C–O symmetrically"}, {"frequency_cm-1": 1326, "symmetry": "Bg", "relative_intensity": null, "raman_active": true, "kinetic_energy": "O 54%, C 46%", "motion": "stretches C–O symmetrically"}, {"frequency_cm-1": 1493, "symmetry": "Bg", "relative_intensity": null, "raman_active": true, "kinetic_energy": "C 68%, O 32%", "motion": "stretches C–O symmetrically"}, {"frequency_cm-1": 1493, "symmetry": "Au (∥ b)", "relative_intensity": 0, "raman_active": false, "kinetic_energy": "C 68%, O 32%", "motion": "stretches C–O symmetrically"}, {"frequency_cm-1": 1494, "symmetry": "Ag", "relative_intensity": null, "raman_active": true, "kinetic_energy": "C 68%, O 32%", "motion": "stretches C–O symmetrically"}, {"frequency_cm-1": 1494, "symmetry": "Bu (⊥ b)", "relative_intensity": 1, "raman_active": false, "kinetic_energy": "C 68%, O 32%", "motion": "stretches C–O symmetrically"}, {"frequency_cm-1": 1560, "symmetry": "Ag", "relative_intensity": null, "raman_active": true, "kinetic_energy": "C 69%, O 31%", "motion": "stretches C–O antisymmetrically"}, {"frequency_cm-1": 1566, "symmetry": "Au (∥ b)", "relative_intensity": 54, "raman_active": false, "kinetic_energy": "C 69%, O 31%", "motion": "stretches C–O antisymmetrically"}, {"frequency_cm-1": 1571, "symmetry": "Bg", "relative_intensity": null, "raman_active": true, "kinetic_energy": "C 69%, O 31%", "motion": "stretches C–O antisymmetrically"}, {"frequency_cm-1": 1580, "symmetry": "Bu (⊥ b)", "relative_intensity": 100, "raman_active": false, "kinetic_energy": "C 69%, O 31%", "motion": "stretches C–O antisymmetrically"}, {"frequency_cm-1": 1585, "symmetry": "Ag", "relative_intensity": null, "raman_active": true, "kinetic_energy": "C 69%, O 31%", "motion": "stretches C–O antisymmetrically"}, {"frequency_cm-1": 1596, "symmetry": "Au (∥ b)", "relative_intensity": 13, "raman_active": false, "kinetic_energy": "C 69%, O 31%", "motion": "stretches C–O antisymmetrically"}, {"frequency_cm-1": 1599, "symmetry": "Bg", "relative_intensity": null, "raman_active": true, "kinetic_energy": "C 69%, O 31%", "motion": "stretches C–O antisymmetrically"}, {"frequency_cm-1": 1607, "symmetry": "Bu (⊥ b)", "relative_intensity": 12, "raman_active": false, "kinetic_energy": "C 69%, O 31%", "motion": "stretches C–O antisymmetrically"}]}, "structure": {"cell": {"a": 6.292, "b": 10.405, "c": 8.268, "beta": 98.48}, "sites": [["Rb", "4e", 0.2137, 0.2026, 0.0214], ["Rb", "4e", 0.2675, 0.5844, 0.1642], ["C", "4e", 0.1889, 0.5561, 0.775], ["C", "4e", 0.333, 0.6089, 0.6572], ["O", "4e", 0.0395, 0.6282, 0.8061], ["O", "4e", 0.2328, 0.054, 0.3354], ["O", "4e", 0.2666, 0.6015, 0.5065], ["O", "4e", 0.493, 0.1588, 0.7766]], "relaxed_in": "r²SCAN", "starting_structure": "a calculated one from the Materials Project"}, "ground_state": {"method": "r²SCAN", "program": "dft", "energy_above_hull_meV_per_atom": 31, "magnetic_order": "none"}, "notes_on_the_results": {"notes": ["The Born charges, as means over directions and each element's atoms, are 1.26 for Rb, 1.39 for C and −1.32 for O. A line's dipole needn't follow from the mean Born charges, since their principal values run from 0.07 to 2.76 for C and from −2.21 to −0.68 for O."]}, "run_times": {"this_property": ["r²SCAN DFPT Γ-point phonons, permittivity and Born charges with their ground state (32 atoms, 20 k-points, further k-points of its own for the field's response): 1.8 min on 16 vCPUs (Intel Xeon)."]}}